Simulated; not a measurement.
{"formula": "Ba2HfVO6", "space_group": "I4/mmm", "property": "orbital make-up of the electronic states", "method": {"name": "r²SCAN+U (U = 1 eV on V), with Löwdin's projections of the states", "program": "our DFT code", "known_error": "In our tests on eleven compounds of Cr to Ni, VASP's U, which acts on other orbitals than our DFT code's, gave the d states 1 to 9 points more of the valence edge, in one made the lowest empty state another band's, and moved the d states' centre up by up to 0.4 eV and the anion's p down by up to 0.6 in the five where those were compared, while another choice of orbitals often changes a share by 10 to 60% of itself."}, "notes": ["Our DFT code projects the states on free atoms' orbitals, made orthogonal by Löwdin's method, and our own script averages over energy, so counts and shares are approximate.", "A shell's centre is the mean energy of the middle 80% of its filled states, over all its element's atoms, and its marks are the means around their 10% and 90% points. Its count includes its share of the bonds, so a formally empty shell has one too.", "What a shell has below the lowest energy that is counted, as in the 2s bands of N, O and F, is left out, so its count can be short.", "Energies are from the valence-band top, and states are counted down to −12 eV, or −17 for Ba 5p. A shell may have gaps between its marks, so its centre is a mean and needn't be a level. Weight in a distant band can pull a mark far out, and the centre too.", "The U lowers the filled states of the shell that it acts on and raises the empty ones, so these figures depend on its size.", "The shares of the highest filled and the lowest empty state are means over any states that are degenerate with them. Those within 0.3 eV can differ, since a flatter band nearby can outweigh that state.", "The rest of the states lies in shells that aren't named, such as most elements' outer s, or in no orbital, as between the atoms. Most metals' empty p shells aren't projected on, so their neighbours' counts and shares take in part of that weight.", "The empty d shell of Ba is projected on for the shares, and not for the counts.", "The d shell of Ba is wide enough to take in part of the neighbours' states, so its weight in the filled states can be too high.", "These states are calculated without spin–orbit coupling, which would split Ba 5p and Hf 5d.", "The remaining notes are on the crystal's structure and ground state.", "r²SCAN+U can choose the wrong magnetic order, or give one to a crystal that really has none.", "A U can give moments to a compound with one d electron that really has none, as it does the metal SrVO₃, and VO₂, whose ions really pair."], "caution": "The crystal's structure or ground state is in some doubt; see the notes after the results.", "values": {"filled_shells": {"Ba 5p": {"electrons_per_atom": 5.9, "centre_eV": -11.35, "lower_mark_eV": -11.7, "upper_mark_eV": -9.7}, "Hf 5d": {"electrons_per_atom": 1.8, "centre_eV": -3.99, "lower_mark_eV": -6.9, "upper_mark_eV": -2.4}, "V 3d": {"electrons_per_atom": 2.9, "centre_eV": -3.41, "lower_mark_eV": -5.3, "upper_mark_eV": -0.1}, "O 2p": {"electrons_per_atom": 5.1, "centre_eV": -3.07, "lower_mark_eV": -5.0, "upper_mark_eV": -1.6}}, "shares_within_0.3_eV_of_the_valence_band_top_percent": {"V 3d": 61, "O 2p": 32, "Ba 5d": 3, "Hf 5d": 2, "the rest": 2}, "shares_within_0.3_eV_of_the_conduction_band_bottom_percent": {"V 3d": 76, "Hf 5d": 11, "O 2p": 10, "Ba 5d": 2, "the rest": 1}, "shares_of_the_highest_filled_state_percent": {"V 3d": 56, "O 2p": 39, "Hf 5d": 2, "Ba 5d": 1, "the rest": 2}, "shares_of_the_lowest_empty_state_percent": {"V 3d": 76, "Hf 5d": 14, "O 2p": 6, "Ba 5d": 2, "the rest": 1}}, "structure": {"cell": {"a": 5.791, "c": 7.991}, "sites": [["Ba", "4d", 0, 0.5, 0.25], ["Hf", "2a", 0, 0, 0], ["V", "2b", 0, 0, 0.5], ["O", "4e", 0, 0, 0.2649], ["O", "8h", 0.2538, 0.2538, 0]], "relaxed_in": "r²SCAN+U (U = 1 eV on V)", "starting_structure": "a calculated one from the Alexandria database"}, "ground_state": {"method": "r²SCAN+U", "program": "our DFT code", "energy_above_hull_meV_per_atom": 45, "magnetic_order": "antiferromagnetic"}, "notes_on_the_results": {"notes": ["The highest energy at which Ba 5p holds most of the states is −10.97 eV, and the next band begins 4.90 eV above that.", "The remaining notes are on the crystal's structure and ground state.", "The lowest calculated mixture of competing phases rests on the fitted energy of V, with which that metal's compounds are usually off by 0.1 eV for each of its atoms, and seldom by over 0.3. Alloys and other metal-rich compounds of V are left out in r²SCAN+U, and one of them might lower the mixture.", "The electrons with a U may settle in several states, and this is the lowest that a search found in this cell."]}, "run_times": {"this_property": ["Our DFT code, r²SCAN+U single point with density of states, 2 runs (20 atoms, 100 k-points, 700-point k-mesh for the density of states, spin-polarised): 72 to 76 s each on 16 vCPUs (AMD EPYC).", "Of these, the runs added for the analysis of the shells (methods run: r²SCAN+U) used 19 vCPU-minutes.", "Of these, the runs added for the analysis of the band edges (methods run: r²SCAN+U) used 20 vCPU-minutes.", "A calculation may also rest on runs that weren't added for it."]}}